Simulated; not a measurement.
{"formula": "Sr5SnSi2", "space_group": "I4/mcm", "property": "Bader charges", "method": {"name": "r²SCAN, with Bader's analysis of the density", "program": "our DFT code", "known_error": "In our tests on over 100 crystals, our DFT code's and VASP's mean charges of an element differed by 0.01 e in the median, and by about 0.3 e at most, in perchlorates, where our DFT code's match a calculation with all the electrons."}, "notes": ["A Bader charge is not an oxidation state: in a salt it's usually smaller, and in an alloy it also counts how the atoms share the space.", "Our own script averages the atoms' charges, and gives any maximum of the density on a bond between two like atoms of a non-metal or metalloid to those atoms.", "Electrons between the atoms, as in an electride, count as an atom's unless the density has a maximum there.", "The values leave out spin–orbit coupling."], "caution": "The crystal's structure or ground state is in some doubt; see the notes after the results.", "structure": {"cell": {"a": 8.24, "c": 16.078}, "sites": [["Sr", "4c", 0, 0, 0], ["Sr", "16l", 0.1797, 0.6797, 0.1352], ["Sn", "4a", 0, 0, 0.25], ["Si", "8h", 0.3927, 0.8927, 0]], "relaxed_in": "r²SCAN", "starting_structure": "a calculated one from the Alexandria database"}, "values": {"mean_charges_e": {"Sr": 1.28, "Sn": -2.58, "Si": -1.92}, "mean_basin_volumes_Å3": {"Sr": 23.6, "Sn": 71.1, "Si": 42.0}}, "ground_state": {"method": "r²SCAN", "program": "our DFT code", "energy_above_hull_meV_per_atom": 0, "magnetic_order": "none"}, "notes_on_the_results": {"notes": ["The remaining notes are on the crystal's structure and ground state.", "The ground state's bands, in r²SCAN, touch or overlap only slightly, and that functional can close a real gap."]}, "run_times": {"this_property": ["Our DFT code, r²SCAN single point with Bader charges (16 atoms, 200 k-points): 14 s on 16 vCPUs (AMD EPYC)."]}}